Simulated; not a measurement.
{"property": "capture of carriers at a defect's level", "host": "wurtzite AlN", "formula": "AlN", "space_group": "P6_3mc", "defect": "B on a site of Al next to Ca on a site of Al", "symbol": "B_Al–Ca_Al", "level": "(+1/0)", "series": ["Capture at the levels of B_Al–Ca_Al in wurtzite AlN", "Capture at the (+1/0) level of B_Al in wurtzite AlN, alone and with a neighbouring defect", "Capture at the (+1/0) level of Ca_Al in wurtzite AlN, alone and with a neighbouring defect"], "method": "Every value is calculated by DFT, and not measured, in our plane-wave PAW DFT code. Each is under its method's name: the screened hybrid HSE06; DD-r²SCAN, which is r²SCAN with a share of 1/ε∞ = 0.236 of unscreened exact exchange; the middle-range hybrid HISS; or plain r²SCAN, whose gap is too narrow. The cell has 160 sites, on r²SCAN's lattice, with one mean-value k-point and smooth cutoffs centred on 480 eV (HSE06 and HISS) and 510 eV (DD-r²SCAN and r²SCAN). Each charge's start came from a search of many sites, shapes and spins in r²SCAN and HSE06, on an earlier build. HSE06 relaxed those starts. To find two states that a downhill path joins, one charge's structure is then given the other charge and relaxed. Each method relaxed both states at those spins, and followed each along the line through the minima, with closed shells kept unpolarised. Lower electronic states were searched for at both minima's structures, and not at the other points. The points take a looser SCF tolerance than the default, which moved a test's energy by under 0.2 meV. Where the carrier leaves its orbital on the defect, the difference of the two curves is extended as a straight line. Levels have Kumagai and Oba's correction (Phys. Rev. B 89, 195205), and count from that method's own band edges. The ions beyond the cell are added, as a second vibration that a point charge displaces, to the relaxation energies, Huang–Rhys factors, light, barriers and cross-sections. Cross-sections follow Alkauskas, Yan and Van de Walle (Phys. Rev. B 90, 075202), on each method's anharmonic curves. All take HSE06's electron–phonon coupling with the bands within 26 meV of the edge, uncorrected for the cell's charge, and a point charge's Sommerfeld factor at HSE06's harmonic mean mass. That analysis is by our own code. There is no spin–orbit coupling, dispersion term, vibrational entropy or narrowing of the gap by vibrations.", "lab_check": {"result": "This kind missed most of the marks that were set before it was compared with measurements. Only its levels passed. The figures are HSE06's, mostly for Si, Ge and GaN, and no gate oxide or silicon nitride was checked.", "levels": "Passed in HSE06 and DD-r²SCAN, and missed in the other two. 55 of 57 were found, and missed by 0.13 eV on average (10% of the gap), and by up to 0.67. DD-r²SCAN's missed by 0.13, HISS's by 0.18 and r²SCAN's by 0.28. Differences within a host missed by 0.14 eV, which is 90% of their mean size, though those over 0.2 eV had the right sign in 93% of pairs. The only three in oxides (Ga₂O₃ and ZnO) were all about 0.4 eV too shallow (34 to 71% of their depth). HSE06's gaps of GaN and AlN are 8% too narrow, and the other hybrids' 5 to 16% too wide. Oxides' gaps may be further off.", "relaxation_energies": "Missed. 20 were too large by 0.17 eV on average (53% of the measured mean), as an offset and not a factor, and the other hybrids' were larger still. In GaN about 0.07 eV of that comes from how the measured ones are defined. Changes within a host were good to 28%, and those over 0.1 eV had the right sign in 96% of pairs. Ten phonon energies were 37% too low, largely as they leave out the ions beyond the cell.", "light": "Missed. All 16 energies were too low, by 0.45 eV on average (17%; DD-r²SCAN's missed by 12% and HISS's by 11%) and by up to 1.3 in ZnO, though changes over 0.2 eV within a host all had the right sign. Ten widths in GaN were within 11% on average, but their order was unreliable.", "cross_sections": "Missed badly. 30 of 44 got a value. The 16 that release under three times their relaxation energy were off by a median factor of 10, and by up to 10⁵. The other 14 were off by a median factor of about 6,000, and by up to 10¹⁰ or more, nearly all too low, as were all 7 at attractive centres.", "barriers": "Missed. The cross-sections' own had a value for only 11, which missed by 0.02 eV on average, or as much as their size. Of the 16 classical barriers on the curves, 8 were under 0.1 eV, and the rest were 0.12 to 2.3 eV. So a high barrier or a small cross-section here doesn't show that the real capture is slow."}, "known_error": "A random sample, of 69 levels of 25 defects, was repeated in HSE06 in a cell about twice as large, at one k-point. In gaps over 2 eV the levels moved by 0.3% of the gap on average, the relaxation energies by 1.5% of their mean and the barriers by 5% of theirs. In narrower gaps those were 1.3%, 7% and 27%, the last mostly in a few cases. Cross-sections typically moved under twofold, but at worst by over 10⁵ (in Ge). By the later, fuller set of those repeats, about one in nine distances between the minima, and one in seven Huang–Rhys factors, moved by 10% or more. Searching 26 crossings in all coordinates changed their barriers by about 20% of their mean, and lowered 5 by over 0.1 eV. In a small cell, VASP's HSE06 repeated 172 sums of the two relaxation energies to 0.3% of their mean in the wider gaps, and to 0.5% in the narrower. In one more it ended in another electronic state, and was 55% higher. A barrier that rests on an extended curve is rough. Searching 61 defects again, with three times the random moves, found a lower state at 7 of their 183 stable charges (4%).", "definitions": "Q is the mass-weighted distance along the straight line from the higher charge's minimum (x = 0) to the lower's (x = 1). A charge's relaxation energy is its energy at the other's structure above its own minimum. Its phonon energy is from the cell's curvature along Q about that minimum, and its Huang–Rhys factor counts the phonons in its relaxation. A barrier on the curves is the least classical energy at which the two states meet, with the carrier at its band's edge. Tunnelling or a crossing off the line can make a real activation energy far lower, and a repulsive centre's field adds to it. Marcus's is (released − λ)²/4λ, for the mean relaxation energy λ, where the two are within twofold. A capture is inverted if it releases more than the final charge's relaxation energy. Light's energies are vertical ones, between the level and that band's edge. They're given where they lie in the gap and both charges keep the carrier on the defect, and don't show that it glows. A width is at half height, for a Gaussian. It takes one vibration along the line for all those in the cell, and so is narrower than they would give wherever soft and stiff ones both take part. A cross-section is for direct capture by many phonons alone, into one final structure, and is the coefficient over √(3kT/m), with the density-of-states mass. It leaves out capture through excited or hydrogen-like states, other vibrations, Auger capture and light, so a real one can be far larger. The carrier is taken to be in its band, though many oxides trap holes by themselves. A host's atom between the sites, with an empty site beside it, has sometimes just swung aside by about 1 Å, with its bonds whole. A small v is a vacancy.", "notes_with_values_in_HSE06_unless_they_name_another_method": ["Some of these results are doubtful; see the notes after them."], "band_gap_eV": {"HSE06": 5.59, "DD-r²SCAN": 6.65, "HISS": 6.62, "r²SCAN": 4.91}, "level_above_valence_band_eV": {"HSE06": 0.49, "DD-r²SCAN": 1.02, "HISS": 0.91, "r²SCAN": 0.07}, "distance_between_the_minima_u½Å": {"HSE06": 1.49, "DD-r²SCAN": 1.49, "HISS": 1.47, "r²SCAN": 1.37}, "longest_move_of_an_atom_Å": {"HSE06": 0.15, "DD-r²SCAN": 0.14, "HISS": 0.14, "r²SCAN": 0.14}, "part_of_each_relaxation_energy_from_ions_beyond_the_cell_eV": 0.2, "states": [{"charge": 1, "net_spin_μB": 2, "structure_in_HSE06": "One B lies 0.64 Å from a 4-fold site of Al, with 3 N at 1.44 to 1.54 Å. One Ca lies on a 4-fold site of Al, with 5 N at 2.18 to 2.91 Å. Those two atoms are 3.17 Å apart.", "relaxation_is_a_rough_one_from_an_extended_curve_in": "r²SCAN", "relaxation_energy_eV": {"HSE06": 0.67, "DD-r²SCAN": 0.83, "HISS": 0.9, "r²SCAN": 0.42}, "phonon_energy_meV": {"HSE06": 46, "DD-r²SCAN": 49, "HISS": 51, "r²SCAN": 39}, "Huang_Rhys_factor": {"HSE06": 12.0, "DD-r²SCAN": 15.0, "HISS": 15.0, "r²SCAN": 7.3}}, {"charge": 0, "net_spin_μB": 1, "structure_in_HSE06": "One B lies 0.65 Å from a 4-fold site of Al, with 3 N at 1.44 to 1.54 Å. One Ca lies on a 4-fold site of Al, with 4 N at 2.19 to 2.26 Å. Those two atoms are 3.18 Å apart.", "relaxation_energy_eV": {"HSE06": 0.84, "DD-r²SCAN": 0.9, "HISS": 0.95, "r²SCAN": 0.69}, "phonon_energy_meV": {"HSE06": 50, "DD-r²SCAN": 53, "HISS": 55, "r²SCAN": 48}, "Huang_Rhys_factor": {"HSE06": 14.0, "DD-r²SCAN": 15.0, "HISS": 15.0, "r²SCAN": 12.0}}], "electron_capture": {"reaction": "B_Al–Ca_Al(+1) + e⁻ → B_Al–Ca_Al(0)", "centre": "attractive", "energy_released_eV": {"HSE06": 5.11, "DD-r²SCAN": 5.63, "HISS": 5.71, "r²SCAN": 4.84}, "barrier_rests_on_an_extended_curve_in": "HSE06, DD-r²SCAN, HISS and r²SCAN", "barrier_on_the_curves_eV": {"HSE06": "over 2.5", "DD-r²SCAN": "over 2.5", "HISS": "over 2.5", "r²SCAN": "over 2.5"}, "Marcus's_barrier_eV": {"HSE06": "over 2.5", "DD-r²SCAN": "over 2.5", "HISS": "over 2.5", "r²SCAN": "over 2.5"}, "emitted_light_eV": {"HSE06": 4.27, "DD-r²SCAN": 4.73, "HISS": 4.76, "r²SCAN": 4.15}, "its_width_at_0_K_eV": {"HSE06": 0.55, "DD-r²SCAN": 0.57, "HISS": 0.59, "r²SCAN": 0.5}, "absorbed_light_that_frees_the_carrier_eV": {"DD-r²SCAN": 6.46, "HISS": 6.6}, "doubts_on_the_cross_section": "In HSE06 the capture releases over three times its relaxation energy, where one vibration gives far too little, and other routes usually take over. An attractive centre often captures much faster through its hydrogen-like states.", "direct_multiphonon_cross_section_at_300_K_cm²": {"HSE06": "under 1e-24", "DD-r²SCAN": "under 1e-24", "HISS": "under 1e-24", "r²SCAN": "under 1e-24"}, "in_HSE06": {"coupling_eV_per_u½Å": 0.011, "coupling_taken_at": "B_Al–Ca_Al(+1)", "Sommerfeld_factor_at_300_K": 11.0}}, "hole_capture": {"reaction": "B_Al–Ca_Al(0) + h⁺ → B_Al–Ca_Al(+1)", "centre": "neutral", "energy_released_eV": {"HSE06": 0.49, "DD-r²SCAN": 1.02, "HISS": 0.91, "r²SCAN": 0.07}, "barrier_rests_on_an_extended_curve_in": "HSE06 and DD-r²SCAN", "barrier_on_the_curves_eV": {"HSE06": 0.02, "DD-r²SCAN": 0.01, "HISS": 0.0, "r²SCAN": 0.09}, "Marcus's_barrier_eV": {"HSE06": 0.02, "DD-r²SCAN": 0.01, "HISS": 0.0, "r²SCAN": 0.11}, "emitted_light_eV": {"DD-r²SCAN": 0.19}, "absorbed_light_that_frees_the_carrier_eV": {"HSE06": 1.32, "DD-r²SCAN": 1.92, "HISS": 1.86, "r²SCAN": 0.76}, "direct_multiphonon_cross_section_at_300_K_cm²": {"HSE06": 5.7e-15, "DD-r²SCAN": 8.8e-15, "HISS": 1e-14, "r²SCAN": 5.7e-16}, "its_range_among_the_hybrids_in_decades": 0.2, "in_HSE06": {"coupling_eV_per_u½Å": 0.042, "coupling_taken_at": "B_Al–Ca_Al(+1)", "Sommerfeld_factor_at_300_K": 1.0, "coefficient_at_300_K_cm³_per_s": 5.3e-08, "cross_section_cm²": {"150 K": 8.4e-15, "450 K": 4.4e-15}, "its_activation_energy_near_300_K_eV": -0.02}}, "agreement_between_methods": {"the_level_lies": {"in the gap's lower half": "HSE06, DD-r²SCAN, HISS and r²SCAN"}, "the_lower_barrier_on_the_curves_is": {"the hole's": "HSE06, DD-r²SCAN, HISS and r²SCAN"}, "the_electron's_capture_is": {"inverted": "HSE06, DD-r²SCAN, HISS and r²SCAN"}, "the_hole's_capture_is": {"not inverted": "HSE06 and r²SCAN", "inverted": "DD-r²SCAN and HISS"}, "range_of_λ_among_the_hybrids_as_percent_of_its_mean": 20}, "atoms_in_HSE06": {"orbital_that_takes_the_carrier": "By Löwdin's projections at x = 0.5 and one k-point, which can make like atoms differ, it has 63% on N5 (mostly p), 7% on N10 (mostly p) and 6% on N9 (mostly p), and 3% on the half of the atoms that is furthest from the defect.", "bonds_and_near_distances_that_change_most_Å_from_+1_to_0": ["Al1–N5 1.917 → 1.825", "N7–Ca1 2.914 → 3.003", "Al2–N5 1.905 → 1.826", "Al3–N5 1.899 → 1.826", "N5–Ca1 2.248 → 2.192", "N8–Al2 1.876 → 1.915"], "columns": "atom | place at x = 0, in Å from the defect's middle | move to x = 1, in Å | moments at x = 0 and 1, in μB | Bader charges likewise", "nearest_atoms": ["B1 | 1.03 0.56 -1.07 | 0.01 0.01 0.00 | 0.01 0.01 | 2.23 2.22", "Ca1 | -1.03 -0.56 1.07 | 0.07 -0.04 0.06 | 0.08 0.01 | 1.47 1.46", "N1 | 0.84 0.45 0.36 | 0.02 0.02 -0.01 | 0.03 0.02 | -2.33 -2.34", "N2 | 1.93 -0.48 -1.75 | 0.00 0.00 -0.01 | 0.01 0.01 | -2.41 -2.41", "N3 | 0.59 1.86 -1.75 | 0.00 0.01 -0.01 | 0.01 0.01 | -2.41 -2.42", "N4 | -1.07 -2.69 0.62 | 0.00 -0.03 -0.01 | 0.01 0.00 | -2.38 -2.40", "N5 | -2.97 0.45 0.56 | 0.13 -0.06 0.05 | 0.64 0.00 | -1.81 -2.39", "N6 | -1.07 -0.64 3.33 | 0.01 -0.01 0.06 | 0.01 0.00 | -2.39 -2.40", "N7 | -1.33 -0.80 -1.82 | 0.00 0.00 -0.03 | 0.71 0.71 | -1.76 -1.76", "Al1 | -2.77 0.30 -1.34 | 0.02 -0.01 0.13 | 0.05 0.03 | 2.48 2.48", "Al2 | -2.65 2.17 1.32 | -0.02 -0.09 -0.04 | 0.02 0.00 | 2.48 2.48", "Al3 | -4.28 -0.70 1.32 | 0.07 0.07 -0.04 | 0.02 0.00 | 2.48 2.48", "N8 | -1.04 2.90 0.68 | -0.01 0.01 0.00 | 0.00 0.00 | -2.48 -2.48", "N9 | -4.19 2.97 0.67 | 0.00 0.02 0.01 | 0.05 0.00 | -2.44 -2.48", "N10 | -5.74 0.25 0.67 | -0.02 -0.01 0.01 | 0.07 0.00 | -2.43 -2.48"]}, "curves_in_HSE06": {"columns": "x | Q in u½Å | the cell's energy in eV above its own minimum, of B_Al–Ca_Al(+1) | of B_Al–Ca_Al(0). Brackets mark a point that the curve leaves out, as one charge's electrons are changing their state there or before it, and a dash one that wasn't obtained.", "points": ["-2.19 | -3.26 | 2.586 | –", "-1.59 | -2.36 | 1.391 | –", "-1.03 | -1.53 | 0.595 | –", "-0.50 | -0.74 | 0.142 | (1.294)", "0.00 | 0.00 | 0.000 | 0.636", "0.25 | 0.37 | 0.035 | 0.362", "0.50 | 0.74 | 0.138 | 0.162", "0.75 | 1.11 | 0.300 | 0.041", "1.00 | 1.49 | (0.469) | 0.000", "1.46 | 2.17 | (0.643) | 0.144", "1.94 | 2.89 | – | 0.605", "2.43 | 3.60 | – | 1.404", "2.93 | 4.35 | – | 2.604"]}, "host_crystal": {"primitive_cell_Å": ["3.1071 0.0000 0.0000", "-1.5536 2.6908 0.0000", "0.0000 0.0000 4.9789"], "supercell_matrix": [[-4, 0, 0], [1, -2, 2], [2, 5, 0]], "nearest_image_Å": 12.4, "means_over_directions_in_r²SCAN": {"optical_permittivity": 4.24, "static_permittivity": 8.23, "mean_longitudinal_optical_phonon_meV": 113}, "masses_of_one_band_and_valley_in_HSE06": {"electron": {"density_of_states": 0.3, "harmonic_mean": 0.3}, "hole": {"density_of_states": 1.6, "harmonic_mean": 0.64}}}, "notes_on_the_results": {"notes_with_values_in_HSE06_unless_they_name_another_method": ["In HSE06 the carrier changes its orbital on the defect between the minima. The curves keep to one orbital, so barriers beyond that change are less sure."]}, "run_times": ["HSE06 relaxation and search for lower electronic states in our DFT code, 3 runs (160 atoms): 19 to 22 s each on one H100.", "HSE06 in our DFT code: both charges' relaxations, the points of both curves, and the searches for lower electronic states (160 atoms): 163 s on one H100.", "HSE06 relaxation of the perfect supercell, and band edges in the primitive cell, in our DFT code (160 atoms): 16 s on one H200.", "HSE06 electron–phonon couplings with the band edges in our DFT code (160 atoms): 99 s on one H100.", "DD-r²SCAN in our DFT code: both charges' relaxations, the points of both curves, and the searches for lower electronic states (160 atoms): 196 s on one H100.", "DD-r²SCAN relaxation of the perfect supercell, and band edges in the primitive cell, in our DFT code (160 atoms): 17 s on one H200.", "HISS in our DFT code: both charges' relaxations, the points of both curves, and the searches for lower electronic states (160 atoms): 278 s on one H100.", "HISS relaxation of the perfect supercell, and band edges in the primitive cell, in our DFT code (160 atoms): 34 s on one H200.", "r²SCAN in our DFT code: both charges' relaxations, the points of both curves, and the searches for lower electronic states (160 atoms): 709 s on 32 vCPUs (AMD EPYC 9755).", "r²SCAN relaxation of the perfect supercell, and band edges in the primitive cell, in our DFT code (160 atoms): 12 s on one H200."]}